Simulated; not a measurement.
{"material": "monolayer SnSe on Cu(100)", "family": "contacts to monolayer semiconductors", "design": {"channel": "SnSe", "contact": "Cu", "face": "(100)"}, "system": "monolayer SnSe on Cu(100)", "channel": "SnSe", "contact": "Cu", "contact_structure": "fcc", "contact_face": "(100)", "method": "One unstrained sheet on a slab of the contact, relaxed in r²SCAN+rVV10 by our DFT code, with 0.1 eV of Gaussian smearing, from a structure that the learned potential PET-MAD had chosen and relaxed. The free sheet's HSE06 band edges, with spin–orbit shifts from r²SCAN in VASP, are placed by the electrostatic potential at the sheet's innermost atoms. The values are the cells' weighted mean.", "check_against_measurements": {"summary": "Against published spectra of 18 monolayers on clean conductors (such as those of Bruix et al.), hole barriers were 0.20 eV off (root mean square, and 0.64 at worst), and the change from one channel to another 0.13 eV off, while three monolayer transistors' electron barriers (Xing et al. and Liu et al.) were 0.16 to 0.63 eV under the calculated ones. The change from one contact to another is much less sure: in those spectra it was 0.23 eV off, no better than predicting no change (0.20), and in devices, mostly of thicker flakes that were calculated as one sheet, it was 0.34 eV off against 0.42, a gain that rests on one laboratory's series, with only 5 of 14 large calculated changes measured at half their size or more. One more measured contact gave no result, as its relaxation didn't settle. A later comparison, with one spectrum each of MoSSe, WSSe, PtTe₂, phosphorene, arsenene and PbI₂ (such as that of Sakano et al.), was worse: their hole barriers were 0.38 eV off (0.73 for phosphorene), and a change of channel 0.41 eV, against 0.73 for predicting none. Beyond those, only the dichalcogenides of Mo and W, PtSe₂, InSe and GaSe were compared. The other properties, the metallic compounds and most of the other contacts weren't.", "properties": {"electron barrier": {"bar": "missed, with an error of 0.23 eV in a change of contact in spectra, against 0.20 for predicting no change, though it met the bar in devices and, over all the spectra, for a change of channel", "least_change_taken_as_resolved": "0.45 eV"}, "hole barrier": {"bar": "missed, with an error of 0.23 eV in a change of contact in spectra, against 0.20 for predicting no change, though it met the bar in devices and, over all the spectra, for a change of channel", "least_change_taken_as_resolved": "0.45 eV"}}, "failed": {"a barrier's change between two contacts, against spectra": "an error in a change of 0.23 eV, against a bar of 0.40 and 0.20 for predicting no change, though it beat that against devices"}}, "limits": "This is an ideal, clean and static contact to an undoped sheet, unlike a metal that is evaporated straight onto one. The free sheet's edges are moved rigidly, which leaves out the contact's screening of the gap and the mixing of their states. Barriers read from transistors can be far lower. Only pure Fe, Co and Ni have spin, and no charge density wave is looked for, though a contact's free top layer can relax into one. The sheet can shift one thin slab's work function by up to about 0.3 eV.", "caution": "Some of these results are doubtful; see the notes after them.", "definitions": "The electron barrier is the sheet's conduction edge less the Fermi level, and the hole barrier the Fermi level less its valence edge. The spacing is between the two facing planes of atoms. The work of separation parts the two without letting either relax.", "free_sheet": {"structure": "puckered", "lattice_A": [4.163, 4.5], "ionisation_energy_eV": 4.752, "electron_affinity_eV": 3.206}, "values": {"electron_barrier_eV": 0.561, "hole_barrier_eV": 0.984, "work_function_of_slab_underside_eV": 4.632, "vacuum_level_change_on_adding_sheet_eV": -0.546, "rigid_work_of_separation_J_per_m2": 1.195, "spacing_between_outer_planes_A": 2.397}, "cells": [{"contact_thickness": "5 planes", "contact_strains": [0.0204, -0.0347], "area_A2": 112.41, "weight": 0.5, "values": {"electron_barrier_eV": 0.557, "hole_barrier_eV": 0.988, "work_function_of_slab_underside_eV": 4.62, "vacuum_level_change_on_adding_sheet_eV": -0.538, "rigid_work_of_separation_J_per_m2": 1.202, "spacing_between_outer_planes_A": 2.394}, "largest_force_eV_per_A": 0.018, "structure_from_learned_potential": {"cell_A": [[0.0, 9.0, 0.0], [-12.489, 0.0, 0.0], [0.0, 0.0, 26.689]], "symbols": ["Sn", "Sn", "Se", "Se", "Sn", "Sn", "Se", "Se", "Sn", "Sn", "Se", "Se", "Sn", "Sn", "Se", "Se", "Sn", "Sn", "Se", "Se", "Sn", "Sn", "Se", "Se", "Cu", "Cu", "Cu", "Cu", "Cu", "Cu", "Cu", "Cu", "Cu", "Cu", "Cu", "Cu", "Cu", "Cu", "Cu", "Cu", "Cu", "Cu", "Cu", "Cu", "Cu", "Cu", "Cu", "Cu", "Cu", "Cu", "Cu", "Cu", "Cu", "Cu", "Cu", "Cu", "Cu", "Cu", "Cu", "Cu", "Cu", "Cu", "Cu", "Cu", "Cu", "Cu", "Cu", "Cu", "Cu", "Cu", "Cu", "Cu", "Cu", "Cu", "Cu", "Cu", "Cu", "Cu", "Cu", "Cu", "Cu", "Cu", "Cu", "Cu", "Cu", "Cu", "Cu", "Cu", "Cu", "Cu", "Cu", "Cu", "Cu", "Cu", "Cu", "Cu", "Cu", "Cu", "Cu", "Cu", "Cu", "Cu", "Cu", "Cu", "Cu", "Cu", "Cu", "Cu", "Cu", "Cu", "Cu", "Cu", "Cu", "Cu"], "positions_A": [[-8.702, 7.613, 16.571], [-6.636, 9.706, 19.689], [-8.721, 7.885, 19.442], [-6.674, 10.05, 16.947], [-8.692, 11.999, 16.634], [-6.656, 14.287, 19.481], [-8.739, 12.427, 19.372], [-6.676, 14.587, 16.701], [-4.652, 7.657, 16.499], [-2.471, 9.724, 19.508], [-4.546, 7.882, 19.351], [-2.506, 10.084, 16.729], [-4.624, 11.967, 16.577], [-2.47, 14.336, 19.158], [-4.544, 12.446, 19.273], [-2.478, 14.596, 16.276], [-0.26, 7.7, 16.424], [1.684, 9.711, 19.679], [-0.394, 7.886, 19.292], [1.748, 10.071, 16.933], [-0.28, 11.958, 16.488], [1.685, 14.319, 19.458], [-0.409, 12.466, 19.197], [1.768, 14.668, 16.667], [-2.055, 7.523, 14.167], [-0.712, 5.484, 14.197], [-5.54, 8.026, 14.102], [-4.15, 6.022, 14.181], [-2.806, 3.988, 14.222], [-1.393, 1.986, 14.173], [0.026, 0.001, 14.134], [-9.016, 8.487, 14.137], [-7.617, 6.506, 14.197], [-6.245, 4.51, 14.267], [-4.878, 2.508, 14.084], [-3.464, 0.513, 14.265], [-11.106, 6.987, 14.19], [-9.738, 4.985, 14.25], [-8.33, 3.01, 14.108], [-6.946, 1.002, 14.261], [-11.803, 3.488, 14.119], [-10.391, 1.487, 14.247], [-1.735, 0.25, 12.395], [-0.347, 7.25, 12.395], [-5.204, 0.75, 12.395], [-3.816, 7.75, 12.395], [-2.428, 5.75, 12.395], [-1.041, 3.75, 12.395], [-12.142, 1.75, 12.395], [-8.673, 1.25, 12.395], [-7.286, 8.25, 12.395], [-5.898, 6.25, 12.395], [-4.51, 4.25, 12.395], [-3.122, 2.25, 12.395], [-10.755, 8.75, 12.395], [-9.367, 6.75, 12.395], [-7.979, 4.75, 12.395], [-6.592, 2.75, 12.395], [-11.449, 5.25, 12.395], [-10.061, 3.25, 12.395], [-1.388, 2.0, 10.578], [-12.489, 0.0, 10.578], [-4.857, 2.5, 10.578], [-3.469, 0.5, 10.578], [-2.082, 7.5, 10.578], [-0.694, 5.5, 10.578], [-11.796, 3.5, 10.578], [-8.326, 3.0, 10.578], [-6.939, 1.0, 10.578], [-5.551, 8.0, 10.578], [-4.163, 6.0, 10.578], [-2.775, 4.0, 10.578], [-10.408, 1.5, 10.578], [-9.02, 8.5, 10.578], [-7.632, 6.5, 10.578], [-6.245, 4.5, 10.578], [-11.102, 7.0, 10.578], [-9.714, 5.0, 10.578], [-1.041, 3.75, 8.755], [-12.142, 1.75, 8.755], [-4.51, 4.25, 8.755], [-3.122, 2.25, 8.755], [-1.735, 0.25, 8.755], [-0.347, 7.25, 8.755], [-11.449, 5.25, 8.755], [-7.979, 4.75, 8.755], [-6.592, 2.75, 8.755], [-5.204, 0.75, 8.755], [-3.816, 7.75, 8.755], [-2.428, 5.75, 8.755], [-10.061, 3.25, 8.755], [-8.673, 1.25, 8.755], [-7.286, 8.25, 8.755], [-5.898, 6.25, 8.755], [-10.755, 8.75, 8.755], [-9.367, 6.75, 8.755], [-0.694, 5.5, 7.0], [-11.796, 3.5, 7.0], [-4.163, 6.0, 7.0], [-2.775, 4.0, 7.0], [-1.388, 2.0, 7.0], [-12.489, 0.0, 7.0], [-11.102, 7.0, 7.0], [-7.632, 6.5, 7.0], [-6.245, 4.5, 7.0], [-4.857, 2.5, 7.0], [-3.469, 0.5, 7.0], [-2.082, 7.5, 7.0], [-9.714, 5.0, 7.0], [-8.326, 3.0, 7.0], [-6.939, 1.0, 7.0], [-5.551, 8.0, 7.0], [-10.408, 1.5, 7.0], [-9.02, 8.5, 7.0]]}, "structure_after_dft": {"cell_A": [[0.0, 9.0, 0.0], [-12.489, 0.0, 0.0], [0.0, 0.0, 26.689]], "symbols": ["Sn", "Sn", "Se", "Se", "Sn", "Sn", "Se", "Se", "Sn", "Sn", "Se", "Se", "Sn", "Sn", "Se", "Se", "Sn", "Sn", "Se", "Se", "Sn", "Sn", "Se", "Se", "Cu", "Cu", "Cu", "Cu", "Cu", "Cu", "Cu", "Cu", "Cu", "Cu", "Cu", "Cu", "Cu", "Cu", "Cu", "Cu", "Cu", "Cu", "Cu", "Cu", "Cu", "Cu", "Cu", "Cu", "Cu", "Cu", "Cu", "Cu", "Cu", "Cu", "Cu", "Cu", "Cu", "Cu", "Cu", "Cu", "Cu", "Cu", "Cu", "Cu", "Cu", "Cu", "Cu", "Cu", "Cu", "Cu", "Cu", "Cu", "Cu", "Cu", "Cu", "Cu", "Cu", "Cu", "Cu", "Cu", "Cu", "Cu", "Cu", "Cu", "Cu", "Cu", "Cu", "Cu", "Cu", "Cu", "Cu", "Cu", "Cu", "Cu", "Cu", "Cu", "Cu", "Cu", "Cu", "Cu", "Cu", "Cu", "Cu", "Cu", "Cu", "Cu", "Cu", "Cu", "Cu", "Cu", "Cu", "Cu", "Cu", "Cu"], "positions_A": [[-8.716, 7.556, 16.589], [-6.62, 9.672, 19.608], [-8.709, 7.854, 19.404], [-6.65, 10.039, 16.855], [-8.666, 11.98, 16.657], [-6.636, 14.23, 19.519], [-8.713, 12.388, 19.4], [-6.658, 14.574, 16.735], [-4.607, 7.524, 16.533], [-2.442, 9.681, 19.482], [-4.532, 7.842, 19.329], [-2.484, 10.061, 16.699], [-4.557, 11.941, 16.605], [-2.456, 14.244, 19.364], [-4.546, 12.384, 19.316], [-2.481, 14.54, 16.537], [-0.354, 7.558, 16.404], [1.696, 9.69, 19.578], [-0.369, 7.858, 19.245], [1.756, 10.103, 16.812], [-0.296, 11.982, 16.522], [1.698, 14.25, 19.482], [-0.379, 12.396, 19.263], [1.759, 14.62, 16.678], [-2.067, 7.514, 14.121], [-0.71, 5.495, 14.142], [-5.542, 8.015, 14.115], [-4.151, 6.024, 14.13], [-2.798, 4.007, 14.19], [-1.392, 1.998, 14.152], [0.011, -0.004, 14.143], [-9.016, 8.49, 14.134], [-7.627, 6.502, 14.162], [-6.237, 4.518, 14.221], [-4.866, 2.507, 14.085], [-3.459, 0.511, 14.218], [-11.105, 6.987, 14.154], [-9.739, 4.982, 14.213], [-8.324, 3.006, 14.103], [-6.93, 1.012, 14.224], [-11.811, 3.491, 14.119], [-10.406, 1.489, 14.208], [-1.735, 0.25, 12.384], [-0.347, 7.25, 12.384], [-5.204, 0.75, 12.384], [-3.816, 7.75, 12.384], [-2.428, 5.75, 12.384], [-1.041, 3.75, 12.384], [-12.142, 1.75, 12.384], [-8.673, 1.25, 12.384], [-7.286, 8.25, 12.384], [-5.898, 6.25, 12.384], [-4.51, 4.25, 12.384], [-3.122, 2.25, 12.384], [-10.755, 8.75, 12.384], [-9.367, 6.75, 12.384], [-7.979, 4.75, 12.384], [-6.592, 2.75, 12.384], [-11.449, 5.25, 12.384], [-10.061, 3.25, 12.384], [-1.388, 2.0, 10.573], [-12.489, 0.0, 10.573], [-4.857, 2.5, 10.573], [-3.469, 0.5, 10.573], [-2.082, 7.5, 10.573], [-0.694, 5.5, 10.573], [-11.796, 3.5, 10.573], [-8.326, 3.0, 10.573], [-6.939, 1.0, 10.573], [-5.551, 8.0, 10.573], [-4.163, 6.0, 10.573], [-2.775, 4.0, 10.573], [-10.408, 1.5, 10.573], [-9.02, 8.5, 10.573], [-7.632, 6.5, 10.573], [-6.245, 4.5, 10.573], [-11.102, 7.0, 10.573], [-9.714, 5.0, 10.573], [-1.041, 3.75, 8.766], [-12.142, 1.75, 8.766], [-4.51, 4.25, 8.766], [-3.122, 2.25, 8.766], [-1.735, 0.25, 8.766], [-0.347, 7.25, 8.766], [-11.449, 5.25, 8.766], [-7.979, 4.75, 8.766], [-6.592, 2.75, 8.766], [-5.204, 0.75, 8.766], [-3.816, 7.75, 8.766], [-2.428, 5.75, 8.766], [-10.061, 3.25, 8.766], [-8.673, 1.25, 8.766], [-7.286, 8.25, 8.766], [-5.898, 6.25, 8.766], [-10.755, 8.75, 8.766], [-9.367, 6.75, 8.766], [-0.694, 5.5, 7.02], [-11.796, 3.5, 7.02], [-4.163, 6.0, 7.02], [-2.775, 4.0, 7.02], [-1.388, 2.0, 7.02], [-12.489, 0.0, 7.02], [-11.102, 7.0, 7.02], [-7.632, 6.5, 7.02], [-6.245, 4.5, 7.02], [-4.857, 2.5, 7.02], [-3.469, 0.5, 7.02], [-2.082, 7.5, 7.02], [-9.714, 5.0, 7.02], [-8.326, 3.0, 7.02], [-6.939, 1.0, 7.02], [-5.551, 8.0, 7.02], [-10.408, 1.5, 7.02], [-9.02, 8.5, 7.02]]}}, {"contact_thickness": "6 planes", "contact_strains": [0.0204, -0.0347], "area_A2": 112.41, "weight": 0.5, "values": {"electron_barrier_eV": 0.564, "hole_barrier_eV": 0.981, "work_function_of_slab_underside_eV": 4.645, "vacuum_level_change_on_adding_sheet_eV": -0.554, "rigid_work_of_separation_J_per_m2": 1.188, "spacing_between_outer_planes_A": 2.4}, "largest_force_eV_per_A": 0.035, "structure_from_learned_potential": {"cell_A": [[0.0, 9.0, 0.0], [-12.489, 0.0, 0.0], [0.0, 0.0, 28.497]], "symbols": ["Sn", "Sn", "Se", "Se", "Sn", "Sn", "Se", "Se", "Sn", "Sn", "Se", "Se", "Sn", "Sn", "Se", "Se", "Sn", "Sn", "Se", "Se", "Sn", "Sn", "Se", "Se", "Cu", "Cu", "Cu", "Cu", "Cu", "Cu", "Cu", "Cu", "Cu", "Cu", "Cu", "Cu", "Cu", "Cu", "Cu", "Cu", "Cu", "Cu", "Cu", "Cu", "Cu", "Cu", "Cu", "Cu", "Cu", "Cu", "Cu", "Cu", "Cu", "Cu", "Cu", "Cu", "Cu", "Cu", "Cu", "Cu", "Cu", "Cu", "Cu", "Cu", "Cu", "Cu", "Cu", "Cu", "Cu", "Cu", "Cu", "Cu", "Cu", "Cu", "Cu", "Cu", "Cu", "Cu", "Cu", "Cu", "Cu", "Cu", "Cu", "Cu", "Cu", "Cu", "Cu", "Cu", "Cu", "Cu", "Cu", "Cu", "Cu", "Cu", "Cu", "Cu", "Cu", "Cu", "Cu", "Cu", "Cu", "Cu", "Cu", "Cu", "Cu", "Cu", "Cu", "Cu", "Cu", "Cu", "Cu", "Cu", "Cu", "Cu", "Cu", "Cu", "Cu", "Cu", "Cu", "Cu", "Cu", "Cu", "Cu", "Cu", "Cu", "Cu", "Cu", "Cu", "Cu", "Cu", "Cu", "Cu"], "positions_A": [[-20.418, 9.445, 18.296], [-18.444, 11.808, 21.271], [-20.537, 9.958, 21.003], [-18.358, 12.166, 18.485], [-20.378, 14.2, 18.237], [-18.437, 16.215, 21.489], [-20.513, 14.386, 21.11], [-18.379, 16.575, 18.743], [-16.33, 9.499, 18.445], [-14.286, 11.789, 21.281], [-16.371, 9.923, 21.179], [-14.314, 12.087, 18.504], [-16.338, 14.111, 18.383], [-14.274, 16.201, 21.497], [-16.358, 14.384, 21.253], [-14.309, 16.551, 18.756], [-12.251, 9.452, 18.39], [-10.1, 11.838, 20.971], [-12.174, 9.951, 21.078], [-10.108, 12.105, 18.092], [-12.278, 14.155, 18.311], [-10.106, 16.21, 21.337], [-12.185, 14.372, 21.165], [-10.142, 16.568, 18.56], [-2.086, 7.507, 16.067], [-0.686, 5.524, 15.912], [-5.533, 7.988, 16.052], [-4.157, 5.987, 15.947], [-2.764, 4.002, 16.005], [-1.387, 2.01, 16.078], [-0.017, 0.011, 15.893], [-9.029, 8.487, 15.979], [-7.608, 6.503, 15.944], [-6.248, 4.49, 15.999], [-4.887, 2.485, 16.059], [-3.473, 0.512, 15.917], [-11.098, 7.012, 16.069], [-9.688, 5.022, 15.977], [-8.341, 2.986, 16.005], [-6.948, 0.985, 15.93], [-11.783, 3.522, 15.991], [-10.436, 1.491, 16.032], [-1.735, 0.25, 14.202], [-0.347, 7.25, 14.202], [-5.204, 0.75, 14.202], [-3.816, 7.75, 14.202], [-2.428, 5.75, 14.202], [-1.041, 3.75, 14.202], [-12.142, 1.75, 14.202], [-8.673, 1.25, 14.202], [-7.286, 8.25, 14.202], [-5.898, 6.25, 14.202], [-4.51, 4.25, 14.202], [-3.122, 2.25, 14.202], [-10.755, 8.75, 14.202], [-9.367, 6.75, 14.202], [-7.979, 4.75, 14.202], [-6.592, 2.75, 14.202], [-11.449, 5.25, 14.202], [-10.061, 3.25, 14.202], [-1.388, 2.0, 12.388], [-12.489, 0.0, 12.388], [-4.857, 2.5, 12.388], [-3.469, 0.5, 12.388], [-2.082, 7.5, 12.388], [-0.694, 5.5, 12.388], [-11.796, 3.5, 12.388], [-8.326, 3.0, 12.388], [-6.939, 1.0, 12.388], [-5.551, 8.0, 12.388], [-4.163, 6.0, 12.388], [-2.775, 4.0, 12.388], [-10.408, 1.5, 12.388], [-9.02, 8.5, 12.388], [-7.632, 6.5, 12.388], [-6.245, 4.5, 12.388], [-11.102, 7.0, 12.388], [-9.714, 5.0, 12.388], [-1.041, 3.75, 10.576], [-12.142, 1.75, 10.576], [-4.51, 4.25, 10.576], [-3.122, 2.25, 10.576], [-1.735, 0.25, 10.576], [-0.347, 7.25, 10.576], [-11.449, 5.25, 10.576], [-7.979, 4.75, 10.576], [-6.592, 2.75, 10.576], [-5.204, 0.75, 10.576], [-3.816, 7.75, 10.576], [-2.428, 5.75, 10.576], [-10.061, 3.25, 10.576], [-8.673, 1.25, 10.576], [-7.286, 8.25, 10.576], [-5.898, 6.25, 10.576], [-10.755, 8.75, 10.576], [-9.367, 6.75, 10.576], [-0.694, 5.5, 8.757], [-11.796, 3.5, 8.757], [-4.163, 6.0, 8.757], [-2.775, 4.0, 8.757], [-1.388, 2.0, 8.757], [-12.489, 0.0, 8.757], [-11.102, 7.0, 8.757], [-7.632, 6.5, 8.757], [-6.245, 4.5, 8.757], [-4.857, 2.5, 8.757], [-3.469, 0.5, 8.757], [-2.082, 7.5, 8.757], [-9.714, 5.0, 8.757], [-8.326, 3.0, 8.757], [-6.939, 1.0, 8.757], [-5.551, 8.0, 8.757], [-10.408, 1.5, 8.757], [-9.02, 8.5, 8.757], [-0.347, 7.25, 7.0], [-11.449, 5.25, 7.0], [-3.816, 7.75, 7.0], [-2.428, 5.75, 7.0], [-1.041, 3.75, 7.0], [-12.142, 1.75, 7.0], [-10.755, 8.75, 7.0], [-7.286, 8.25, 7.0], [-5.898, 6.25, 7.0], [-4.51, 4.25, 7.0], [-3.122, 2.25, 7.0], [-1.735, 0.25, 7.0], [-9.367, 6.75, 7.0], [-7.979, 4.75, 7.0], [-6.592, 2.75, 7.0], [-5.204, 0.75, 7.0], [-10.061, 3.25, 7.0], [-8.673, 1.25, 7.0]]}, "structure_after_dft": {"cell_A": [[0.0, 9.0, 0.0], [-12.489, 0.0, 0.0], [0.0, 0.0, 28.497]], "symbols": ["Sn", "Sn", "Se", "Se", "Sn", "Sn", "Se", "Se", "Sn", "Sn", "Se", "Se", "Sn", "Sn", "Se", "Se", "Sn", "Sn", "Se", "Se", "Sn", "Sn", "Se", "Se", "Cu", "Cu", "Cu", "Cu", "Cu", "Cu", "Cu", "Cu", "Cu", "Cu", "Cu", "Cu", "Cu", "Cu", "Cu", "Cu", "Cu", "Cu", "Cu", "Cu", "Cu", "Cu", "Cu", "Cu", "Cu", "Cu", "Cu", "Cu", "Cu", "Cu", "Cu", "Cu", "Cu", "Cu", "Cu", "Cu", "Cu", "Cu", "Cu", "Cu", "Cu", "Cu", "Cu", "Cu", "Cu", "Cu", "Cu", "Cu", "Cu", "Cu", "Cu", "Cu", "Cu", "Cu", "Cu", "Cu", "Cu", "Cu", "Cu", "Cu", "Cu", "Cu", "Cu", "Cu", "Cu", "Cu", "Cu", "Cu", "Cu", "Cu", "Cu", "Cu", "Cu", "Cu", "Cu", "Cu", "Cu", "Cu", "Cu", "Cu", "Cu", "Cu", "Cu", "Cu", "Cu", "Cu", "Cu", "Cu", "Cu", "Cu", "Cu", "Cu", "Cu", "Cu", "Cu", "Cu", "Cu", "Cu", "Cu", "Cu", "Cu", "Cu", "Cu", "Cu", "Cu", "Cu", "Cu", "Cu"], "positions_A": [[-20.427, 9.46, 18.324], [-18.441, 11.77, 21.279], [-20.524, 9.92, 21.054], [-18.378, 12.144, 18.477], [-20.461, 14.124, 18.241], [-18.431, 16.213, 21.413], [-20.498, 14.388, 21.12], [-18.368, 16.604, 18.643], [-16.302, 9.504, 18.465], [-14.279, 11.757, 21.31], [-16.363, 9.912, 21.202], [-14.299, 12.088, 18.526], [-16.359, 14.076, 18.399], [-14.269, 16.18, 21.434], [-16.353, 14.369, 21.225], [-14.293, 16.544, 18.68], [-12.205, 9.426, 18.404], [-10.095, 11.779, 21.099], [-12.183, 9.924, 21.1], [-10.106, 12.083, 18.255], [-12.249, 14.077, 18.346], [-10.089, 16.193, 21.33], [-12.186, 14.352, 21.159], [-10.129, 16.548, 18.551], [-2.069, 7.515, 16.03], [-0.683, 5.52, 15.915], [-5.555, 7.983, 16.015], [-4.158, 5.992, 15.935], [-2.764, 4.006, 15.974], [-1.381, 2.013, 16.031], [-0.006, 0.003, 15.886], [-9.023, 8.497, 15.949], [-7.625, 6.494, 15.94], [-6.25, 4.491, 15.965], [-4.886, 2.478, 16.023], [-3.472, 0.501, 15.906], [-11.087, 7.012, 16.017], [-9.696, 5.016, 15.928], [-8.343, 2.99, 15.952], [-6.955, 0.985, 15.922], [-11.784, 3.526, 15.941], [-10.434, 1.502, 16.003], [-1.735, 0.25, 14.187], [-0.347, 7.25, 14.187], [-5.204, 0.75, 14.187], [-3.816, 7.75, 14.187], [-2.428, 5.75, 14.187], [-1.041, 3.75, 14.187], [-12.142, 1.75, 14.187], [-8.673, 1.25, 14.187], [-7.286, 8.25, 14.187], [-5.898, 6.25, 14.187], [-4.51, 4.25, 14.187], [-3.122, 2.25, 14.187], [-10.755, 8.75, 14.187], [-9.367, 6.75, 14.187], [-7.979, 4.75, 14.187], [-6.592, 2.75, 14.187], [-11.449, 5.25, 14.187], [-10.061, 3.25, 14.187], [-1.388, 2.0, 12.382], [-12.489, 0.0, 12.382], [-4.857, 2.5, 12.382], [-3.469, 0.5, 12.382], [-2.082, 7.5, 12.382], [-0.694, 5.5, 12.382], [-11.796, 3.5, 12.382], [-8.326, 3.0, 12.382], [-6.939, 1.0, 12.382], [-5.551, 8.0, 12.382], [-4.163, 6.0, 12.382], [-2.775, 4.0, 12.382], [-10.408, 1.5, 12.382], [-9.02, 8.5, 12.382], [-7.632, 6.5, 12.382], [-6.245, 4.5, 12.382], [-11.102, 7.0, 12.382], [-9.714, 5.0, 12.382], [-1.041, 3.75, 10.577], [-12.142, 1.75, 10.577], [-4.51, 4.25, 10.577], [-3.122, 2.25, 10.577], [-1.735, 0.25, 10.577], [-0.347, 7.25, 10.577], [-11.449, 5.25, 10.577], [-7.979, 4.75, 10.577], [-6.592, 2.75, 10.577], [-5.204, 0.75, 10.577], [-3.816, 7.75, 10.577], [-2.428, 5.75, 10.577], [-10.061, 3.25, 10.577], [-8.673, 1.25, 10.577], [-7.286, 8.25, 10.577], [-5.898, 6.25, 10.577], [-10.755, 8.75, 10.577], [-9.367, 6.75, 10.577], [-0.694, 5.5, 8.775], [-11.796, 3.5, 8.775], [-4.163, 6.0, 8.775], [-2.775, 4.0, 8.775], [-1.388, 2.0, 8.775], [-12.489, 0.0, 8.775], [-11.102, 7.0, 8.775], [-7.632, 6.5, 8.775], [-6.245, 4.5, 8.775], [-4.857, 2.5, 8.775], [-3.469, 0.5, 8.775], [-2.082, 7.5, 8.775], [-9.714, 5.0, 8.775], [-8.326, 3.0, 8.775], [-6.939, 1.0, 8.775], [-5.551, 8.0, 8.775], [-10.408, 1.5, 8.775], [-9.02, 8.5, 8.775], [-0.347, 7.25, 7.025], [-11.449, 5.25, 7.025], [-3.816, 7.75, 7.025], [-2.428, 5.75, 7.025], [-1.041, 3.75, 7.025], [-12.142, 1.75, 7.025], [-10.755, 8.75, 7.025], [-7.286, 8.25, 7.025], [-5.898, 6.25, 7.025], [-4.51, 4.25, 7.025], [-3.122, 2.25, 7.025], [-1.735, 0.25, 7.025], [-9.367, 6.75, 7.025], [-7.979, 4.75, 7.025], [-6.592, 2.75, 7.025], [-5.204, 0.75, 7.025], [-10.061, 3.25, 7.025], [-8.673, 1.25, 7.025]]}}], "notes_on_the_results": {"notes": ["the sheet is chemically bound, by over 1 J/m², so mixed states may lie in its gap, and the barriers only say where the free sheet's edges would lie"]}, "run_times": ["starting structure from the learned potential PET-MAD, 2 runs (114 to 132 atoms): 106 to 118 s each on 16 vCPUs (AMD EPYC).", "r²SCAN+rVV10 relaxation in our DFT code, 2 runs (114 to 132 atoms): 763 to 859 s each on 60 vCPUs (AMD EPYC).", "r²SCAN+rVV10 single point in our DFT code, 2 runs (114 to 132 atoms): 319 to 355 s each on 60 vCPUs (AMD EPYC).", "r²SCAN+rVV10 single points on the whole and its two parts in our DFT code, 2 runs (114 to 132 atoms): 164 to 253 s each on 60 vCPUs (AMD EPYC, Intel Xeon)."]}